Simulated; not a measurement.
{"material": "amorphous SiO₂/largely crystalline HfO₂ with an oxide layer of 50% Ho and 50% Lu", "family": "dipole layers between amorphous silica and largely crystalline hafnia", "design": {"dopant": "Lu", "codopant": "Ho", "share": 50}, "added_cations_1e14_per_cm2": {"Ho": 3.63, "Lu": 3.63}, "method": "Learned potentials made this structure. NEP89 quenched the two films, and PET-MAD relaxed them, and then, with every mass set to 25 u, melted the middle of the stack at 5000 K, held it at 3200 K for 4.5 ps, cooled it to 1400 K in 9 ps and then to 100 K, and relaxed it. r²SCAN in our DFT code at 500 eV (PAW, Γ point, dipole correction) then relaxed it for up to 12 steps, towards 0.12 eV/Å. Atoms tagged 0 stayed where the potentials put them, and those tagged 2 moved as one body. The undoped stacks' and crystalline oxides' values were calculated beforehand in our DFT code, with the same PAW files. A threshold shift is the vacuum step of a blank, which is the same stack with a layer of HfO₂, less this stack's. The learned potential is poor for open 4f shells, so it melted Y in place of Ho, and only the DFT relaxation tells the two apart. There Ho is trivalent, with its 4f electrons held in the core, so their levels are left out of the gap.", "check_against_measurements": "This method missed its check: for six elements, differences between mean shifts were 0.32 V off, where 0.25 was allowed and predicting no change gives 0.44. That supports a large change's direction, and not its size. The other quantities are unchecked. No measured shift was compared for Ho. No measured shift was compared for Lu.", "limits": "There is no silicon channel, gate metal or fixed charge, and the layer was put at the interface by hand. The potentials have no explicit long-range electrostatics. PET-MAD's energies favour large dipoles more than r²SCAN's do, so it probably exaggerates differences between layers. The slab's free faces can set its gap. The melt's height is fixed by an assumed volume for each oxide, which the added thickness mostly repeats.", "note": "This is one small glass. Its step scatters from glass to glass by 0.6 to 1.2 V, depending on the layer, so only the mean of many is a prediction. A state's shares are as our DFT code divides it among the atoms, and another division would give other shares.", "caution": "Some of these results are doubtful; see the notes after them.", "zero_of_the_shifts": "The blank only adds HfO₂ to HfO₂, which should shift nothing, yet its vacuum step lies 0.26 ± 0.05 V from that of the stack with no layer, for an unknown cause. So the zero of these shifts is unsure by about that much, and those from the blank were mostly more negative than the measured ones. This layer's mean shift is negative from the blank and positive from the stack with no layer, so the calculation doesn't show which way it moves a threshold.", "threshold_shift_of_all_cells_V": {"mean": -0.219, "standard_error": 0.072, "cells": 128, "mean_from_the_stack_with_no_layer": 0.046}, "r2SCAN": {"vacuum_step_hafnia_less_silica_eV": -1.751, "slab_gap_eV": 4.077, "highest_filled_state_shares": {"O": 0.9, "Si": 0.0, "Hf": 0.03, "Lu": 0.06, "Ho": 0.01}, "lowest_empty_state_shares": {"O": 0.4, "Si": 0.0, "Hf": 0.6, "Lu": 0.0, "Ho": 0.0}, "threshold_shift_V": -0.177, "largest_force_left_eV_per_angstrom": 0.096, "dopants": {"Ho": {"effective_coordination_number": 5.49, "oxygen_bond_angstrom": 2.285, "share_of_its_oxygens_on_Si": 0.35, "share_of_its_oxygens_on_Hf": 0.65}, "Lu": {"effective_coordination_number": 4.62, "oxygen_bond_angstrom": 2.156, "share_of_its_oxygens_on_Si": 0.44, "share_of_its_oxygens_on_Hf": 0.56}}, "Si_O_Si_bridges": 42, "oxygens_on_one_Si": 12, "O_O_bonds": 0}, "structure_from_the_learned_potentials": {"cell_angstrom": [10.5, 10.5, 29.0], "elements": "O O O O Si O O Si Si Si O O Si O O O O Si Si O O O O O Si Si O Si O O O O O Si Si Si O Si Si Si Si O O O O O O Si O O O O O O O O O O Si Si Si O O Si O O Si O O O Si O O O O O Hf O O Hf O O O O Hf O O O O O O O Hf O Hf O Hf O O Hf O O Hf Hf Hf Hf O Hf Hf O O Hf O O Hf O O O O O O Hf Hf O Hf O O O O O Hf Hf Hf O O Hf O Hf O O Hf O O O O O Lu Lu O O Ho O Lu Ho O O O Ho O Ho O O Lu O", "tags": "10110100000110001001000101100101011111111000110110010101111011101001000121111222212212211111221112221112111221121212212121112112121222221221122211111111111111111111", "positions_angstrom": [[2.141, 8.688, 9.647], [8.428, 9.501, 7.324], [1.272, 2.218, 9.49], [0.605, 7.358, 16.124], [6.46, 1.243, 5.848], [8.204, 2.623, 18.233], [7.334, 5.438, 5.565], [0.918, 10.482, 6.362], [5.293, 10.36, 8.092], [8.407, 6.592, 6.023], [3.147, 2.494, 5.931], [8.631, 1.305, 13.879], [7.241, 7.993, 11.206], [2.041, 4.934, 5.901], [6.105, 4.55, 7.815], [6.341, 0.931, 7.44], [5.184, 10.383, 9.661], [0.314, 2.493, 8.175], [7.405, 8.448, 8.02], [4.04, 0.072, 11.943], [0.814, 1.424, 7.084], [8.409, 8.034, 5.193], [5.873, 8.886, 7.631], [4.687, 5.098, 10.135], [0.693, 5.272, 6.769], [5.468, 10.459, 11.219], [6.388, 1.302, 11.485], [3.574, 0.929, 5.976], [9.287, 2.164, 8.568], [5.248, 2.719, 9.581], [3.861, 0.274, 7.452], [5.656, 1.247, 14.764], [2.281, 0.068, 5.464], [0.653, 9.054, 9.11], [2.399, 7.695, 10.896], [0.499, 5.735, 16.277], [6.395, 6.612, 11.35], [0.37, 6.183, 9.481], [9.2, 3.236, 9.94], [9.689, 0.83, 14.98], [2.588, 10.142, 12.519], [7.872, 6.982, 7.515], [10.147, 10.115, 5.413], [5.003, 0.852, 5.178], [8.454, 7.938, 12.243], [10.219, 7.713, 9.385], [0.218, 3.897, 7.434], [6.256, 2.836, 10.843], [1.543, 0.777, 11.918], [9.927, 5.966, 5.998], [1.153, 6.205, 7.996], [6.288, 9.217, 11.76], [7.592, 0.254, 5.187], [2.033, 8.635, 12.191], [3.555, 4.084, 7.942], [9.937, 4.79, 9.779], [3.946, 7.354, 10.975], [7.664, 3.412, 10.272], [0.602, 1.241, 10.662], [6.264, 4.364, 6.183], [4.866, 6.08, 11.457], [0.102, 10.356, 9.938], [1.462, 6.355, 10.696], [4.898, 4.13, 8.855], [9.896, 2.286, 11.112], [6.743, 2.852, 5.733], [3.355, 4.049, 6.316], [2.992, 2.654, 18.216], [0.94, 9.397, 7.566], [4.732, 4.597, 5.628], [8.635, 9.6, 5.715], [7.514, 8.392, 9.641], [4.475, 9.538, 22.007], [0.447, 9.822, 17.82], [3.845, 8.002, 16.094], [8.319, 4.277, 20.183], [9.63, 4.218, 18.535], [7.244, 0.792, 23.766], [1.946, 9.537, 21.801], [0.704, 2.539, 23.389], [7.244, 7.795, 23.778], [5.533, 2.542, 18.041], [7.244, 4.288, 23.773], [4.801, 4.293, 23.815], [4.17, 0.85, 18.298], [4.8, 7.787, 23.818], [4.479, 2.541, 22.002], [8.231, 7.78, 20.173], [8.347, 0.862, 20.155], [0.516, 4.274, 20.023], [0.55, 0.778, 19.895], [3.142, 0.75, 16.445], [5.949, 2.539, 23.395], [9.722, 9.538, 22.01], [4.372, 4.33, 18.264], [5.731, 5.939, 17.72], [6.854, 2.566, 19.759], [4.802, 0.791, 23.818], [7.195, 6.048, 21.817], [5.948, 9.538, 23.399], [8.367, 5.903, 18.243], [5.828, 7.964, 19.34], [9.583, 0.834, 18.417], [0.699, 6.039, 23.391], [1.662, 2.547, 19.756], [1.66, 9.489, 19.67], [1.624, 4.988, 15.389], [3.361, 7.789, 22.286], [5.943, 6.04, 23.399], [5.814, 4.369, 19.803], [0.702, 1.389, 15.175], [8.608, 7.791, 22.3], [9.618, 4.838, 16.258], [7.194, 9.54, 21.814], [6.967, 6.121, 19.668], [4.478, 6.041, 21.999], [10.056, 4.293, 23.82], [9.973, 9.709, 14.843], [1.997, 7.792, 23.765], [5.805, 0.694, 19.728], [9.724, 6.043, 22.005], [1.759, 6.046, 19.698], [7.055, 9.566, 19.741], [3.074, 0.842, 20.108], [3.364, 4.29, 22.283], [0.588, 7.764, 19.533], [7.068, 3.609, 15.378], [1.951, 2.542, 21.801], [8.274, 7.363, 15.853], [1.997, 4.286, 23.758], [4.221, 7.712, 18.119], [3.366, 0.789, 22.284], [8.612, 4.291, 22.298], [10.057, 0.791, 23.818], [9.726, 2.543, 22.006], [0.702, 9.537, 23.39], [5.576, 10.366, 17.138], [8.614, 0.79, 22.295], [1.997, 0.787, 23.754], [0.36, 2.579, 18.008], [4.775, 10.016, 15.272], [1.948, 6.046, 21.805], [10.055, 7.787, 23.822], [7.199, 2.545, 21.812], [2.874, 10.058, 14.118], [8.302, 9.686, 18.213], [6.882, 2.478, 13.605], [6.871, 1.79, 16.505], [5.957, 3.671, 12.158], [3.996, 4.168, 16.23], [9.521, 7.914, 17.801], [3.101, 7.707, 20.121], [7.508, 5.508, 16.278], [2.103, 2.725, 16.185], [3.169, 9.456, 18.306], [0.647, 5.579, 17.941], [4.341, 5.764, 12.974], [1.514, 9.581, 15.849], [3.143, 6.047, 18.145], [3.637, 5.919, 14.997], [6.162, 8.948, 14.55], [8.919, 1.022, 16.424], [8.179, 8.628, 14.19], [3.1, 4.322, 20.1]]}, "structure_after_r2SCAN": {"cell_angstrom": [10.5, 10.5, 29.0], "elements": "O O O O Si O O Si Si Si O O Si O O O O Si Si O O O O O Si Si O Si O O O O O Si Si Si O Si Si Si Si O O O O O O Si O O O O O O O O O O Si Si Si O O Si O O Si O O O Si O O O O O Hf O O Hf O O O O Hf O O O O O O O Hf O Hf O Hf O O Hf O O Hf Hf Hf Hf O Hf Hf O O Hf O O Hf O O O O O O Hf Hf O Hf O O O O O Hf Hf Hf O O Hf O Hf O O Hf O O O O O Lu Lu O O Ho O Lu Ho O O O Ho O Ho O O Lu O", "tags": "10110100000110001001000101100101011111111000110110010101111011101001000121111222212212211111221112221112111221121212212121112112121222221221122211111111111111111111", "positions_angstrom": [[2.111, 8.756, 9.669], [8.428, 9.501, 7.324], [1.278, 2.219, 9.477], [0.452, 7.684, 16.077], [6.46, 1.243, 5.848], [7.964, 2.976, 18.125], [7.334, 5.438, 5.565], [0.918, 10.482, 6.362], [5.293, 10.36, 8.092], [8.407, 6.592, 6.023], [3.147, 2.494, 5.931], [8.526, 1.343, 13.716], [7.275, 8.008, 11.193], [2.041, 4.934, 5.901], [6.105, 4.55, 7.815], [6.341, 0.931, 7.44], [5.197, 10.377, 9.668], [0.314, 2.493, 8.175], [7.405, 8.448, 8.02], [4.077, 0.052, 11.973], [0.814, 1.424, 7.084], [8.409, 8.034, 5.193], [5.873, 8.886, 7.631], [4.688, 5.134, 10.101], [0.693, 5.272, 6.769], [5.496, 10.48, 11.223], [6.37, 1.348, 11.484], [3.574, 0.929, 5.976], [9.287, 2.164, 8.568], [5.236, 2.715, 9.561], [3.861, 0.274, 7.452], [5.578, 1.471, 14.697], [2.281, 0.068, 5.464], [0.623, 9.071, 9.106], [2.425, 7.73, 10.868], [0.318, 6.064, 16.142], [6.398, 6.652, 11.352], [0.383, 6.193, 9.48], [9.202, 3.251, 9.933], [9.556, 1.051, 14.916], [2.586, 10.169, 12.483], [7.872, 6.982, 7.515], [10.147, 10.115, 5.413], [5.003, 0.852, 5.178], [8.486, 7.964, 12.232], [10.217, 7.715, 9.385], [0.218, 3.897, 7.434], [6.243, 2.856, 10.814], [1.555, 0.772, 11.841], [9.927, 5.966, 5.998], [1.153, 6.205, 7.996], [6.391, 9.282, 11.774], [7.592, 0.254, 5.187], [2.104, 8.623, 12.212], [3.555, 4.084, 7.942], [9.946, 4.803, 9.788], [3.983, 7.421, 10.85], [7.667, 3.426, 10.277], [0.582, 1.244, 10.626], [6.264, 4.364, 6.183], [4.856, 6.14, 11.402], [0.04, 10.374, 9.91], [1.491, 6.385, 10.682], [4.898, 4.13, 8.855], [9.901, 2.3, 11.099], [6.743, 2.852, 5.733], [3.355, 4.049, 6.316], [2.737, 3.028, 18.067], [0.94, 9.397, 7.566], [4.732, 4.597, 5.628], [8.635, 9.6, 5.715], [7.531, 8.403, 9.634], [4.169, 9.913, 21.853], [0.173, 10.188, 17.717], [3.633, 8.305, 15.961], [8.04, 4.674, 20.021], [9.386, 4.575, 18.386], [6.938, 1.166, 23.613], [1.64, 9.911, 21.647], [0.398, 2.913, 23.235], [6.938, 8.169, 23.624], [5.269, 2.884, 17.909], [6.938, 4.662, 23.619], [4.494, 4.667, 23.661], [3.9, 1.205, 18.168], [4.494, 8.161, 23.664], [4.173, 2.915, 21.848], [7.947, 8.162, 20.018], [8.065, 1.218, 20.018], [0.226, 4.633, 19.903], [0.274, 1.146, 19.789], [2.99, 1.158, 16.288], [5.643, 2.914, 23.242], [9.416, 9.912, 21.856], [4.129, 4.701, 18.127], [5.538, 6.286, 17.579], [6.579, 2.937, 19.625], [4.496, 1.166, 23.664], [6.889, 6.422, 21.664], [5.641, 9.913, 23.245], [8.176, 6.3, 18.076], [5.552, 8.318, 19.218], [9.336, 1.195, 18.31], [0.393, 6.414, 23.238], [1.391, 2.919, 19.599], [1.353, 9.822, 19.515], [1.408, 5.317, 15.206], [3.055, 8.163, 22.133], [5.637, 6.414, 23.245], [5.546, 4.738, 19.661], [0.551, 1.653, 15.082], [8.302, 8.165, 22.146], [9.408, 5.212, 16.103], [6.888, 9.915, 21.66], [6.74, 6.488, 19.493], [4.172, 6.415, 21.845], [9.75, 4.667, 23.666], [9.847, 9.93, 14.919], [1.691, 8.167, 23.611], [5.528, 1.072, 19.609], [9.418, 6.417, 21.852], [1.494, 6.404, 19.537], [6.771, 9.934, 19.571], [2.792, 1.183, 19.938], [3.058, 4.665, 22.13], [0.306, 8.077, 19.303], [6.936, 3.861, 15.314], [1.644, 2.916, 21.647], [8.082, 7.73, 15.683], [1.691, 4.66, 23.604], [3.972, 8.105, 17.986], [3.06, 1.164, 22.13], [8.306, 4.666, 22.144], [9.751, 1.165, 23.664], [9.42, 2.917, 21.852], [0.396, 9.911, 23.237], [5.312, 10.583, 17.109], [8.308, 1.165, 22.142], [1.691, 1.161, 23.601], [0.112, 2.919, 17.875], [4.627, 10.262, 15.183], [1.642, 6.42, 21.651], [9.749, 8.162, 23.668], [6.893, 2.919, 21.658], [2.74, 10.232, 14.087], [8.028, 10.074, 18.046], [6.852, 2.684, 13.569], [6.656, 2.087, 16.461], [5.889, 3.754, 12.072], [3.765, 4.539, 16.093], [9.252, 8.33, 17.541], [2.8, 8.119, 19.972], [7.314, 5.864, 16.101], [1.888, 3.076, 16.045], [2.804, 9.803, 18.073], [0.525, 5.775, 17.773], [4.258, 5.898, 12.905], [1.408, 9.899, 15.859], [2.943, 6.429, 18.038], [3.392, 6.234, 14.847], [5.991, 9.186, 14.468], [8.73, 1.4, 16.29], [8.033, 9.011, 14.002], [2.82, 4.677, 19.952]]}, "notes_on_the_results": {"known_limit": "Where our DFT code holds a lanthanide's 4f shell in the core, it uses pslibrary's PAW files with an added f projector. That projector was set by agreement with VASP, so a repeat in VASP isn't wholly independent. "}, "run_times": ["melt and quench of 2 cells with the learned potential PET-MAD, 64 runs (164 atoms): 3,390 to 8,119 s each on 4 vCPUs (AMD EPYC).", "r²SCAN relaxation in our DFT code, 128 runs (164 atoms): 139 to 1,400 s each on 16 vCPUs (AMD EPYC, Intel Xeon).", "HSE06 single point in our DFT code, 4 runs (164 atoms): 642 to 1,086 s each on 16 vCPUs (AMD EPYC, Intel Xeon)."]}